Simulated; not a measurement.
{"formula": "CdSe", "space_group": "F-43m", "property": "point defect", "of": {"defect": "Se vacancy"}, "method": {"name": "DD-RSH-CAM supercell at one k-point, with the atoms held where r²SCAN+rVV10 left them after a search in PBEsol, and corrected for its size", "program": "VASP 6.6.1, with our DFT code for the band gap and the permittivities, and pydefect 0.10.1 for the correction", "known_error": "Seven anion vacancies' levels were 0.2 eV from measured ones on average."}, "notes": ["Charges from +2 to −2 were calculated, in a supercell of 54 atoms whose images lie 12.9 Å apart. There, at one mean-value k-point, away from Γ, VASP relaxed 13 defect structures with PBEsol, and then, with r²SCAN+rVV10, the best at each charge that the defect held. A relaxation stops, often at its first step in the second functional, once it is predicted to gain under 4 meV more in the first or 8 meV in the second, and that gain is counted. One that runs out of steps may have up to 50 meV left. The size correction (after Kumagai and Oba) uses a static permittivity of 9.9."], "caution": "The crystal's structure or ground state is in some doubt; see the notes after the results.", "values": {"host_band_gap_eV": 2.02, "stable_charges": [2, 0], "transition_levels": [{"charges": "+2/0", "above_valence_band_eV": 1.6, "below_conduction_band_eV": 0.42}]}, "structure": {"cell": {"a": 6.101}, "sites": [["Cd", "4a", 0, 0, 0], ["Se", "4c", 0.25, 0.25, 0.25]], "relaxed_in": "r²SCAN+rVV10", "starting_structure": "a calculated one from the Materials Project"}, "ground_state": {"method": "r²SCAN+rVV10", "program": "our DFT code", "energy_above_hull_meV_per_atom": 0, "magnetic_order": "none"}, "notes_on_the_results": {"notes": ["VASP then ran DD-RSH-CAM on five of the defect's structures and on the perfect cell, with the atoms held. Those are the states that were stable in r²SCAN or might become so, and the hybrid hasn't tested any other charge. The valence-band top is the perfect cell's highest level, moved by r²SCAN's step from its k-point to the true top, and the gap of 2.0 eV is DD-RSH-CAM's by our DFT code. DD-RSH-CAM's share of exact exchange falls from 100% at short range to 15% at long range, which is the inverse of the crystal's electronic permittivity, and is half way between at 0.4 Å.", "As the Fermi level rises through the gap, the defect's charge goes from +2 to 0. (+2/0) lies 1.60 eV above the valence-band top and 0.42 eV below the conduction-band bottom. It takes more than one electron at once (negative U), and there the charge +1 lies 0.36 eV higher by a hydrogen-like estimate. No negative state was found to be stable in the gap (though the crossing (0/−1) lies only 0.50 eV inside the conduction band).", "Counting from the valence-band top, the study from r²SCAN+rVV10's energies, in HSE06's gap of 1.5 eV, has (+2/0) at 1.03 eV. That puts (+2/0) 0.50 eV below HSE06's conduction-band bottom.", "At a charge of +2, its 4 nearest Cd (at first 2.64 Å away) move about 0.6 Å outwards. At a charge of 0, its 4 nearest Cd (at first 2.64 Å away) move by up to 0.2 Å outwards and 0.8 Å inwards.", "The remaining notes are on the crystal's structure and ground state.", "At its size, the gap in r²SCAN+rVV10 is typically 20 to 40% too narrow, by our tests, and can be under half the real one."]}, "run_times": {"this_property": ["Our DFT code, r²SCAN DFPT permittivity and Born charges with their ground state (2 atoms, 7×7×7 k-mesh, 10×10×10 k-mesh for the density and further k-points of its own for the field's response): 21 s on 4 vCPUs (Intel Xeon).", "Our DFT code, RPA@r²SCAN dielectric matrix at one q-point with its ground state (2 atoms, 2×2×2 k-mesh, 510 empty bands, 150 eV screening cutoff): 4 s on 4 vCPUs (AMD EPYC).", "Our DFT code, DD-RSH-CAM single point (2 atoms, 7×7×7 k-mesh): 9 s on 16 vCPUs (AMD EPYC).", "Our DFT code, DD-RSH-CAM's screened stand-in single point with band energies (2 atoms, 7×7×7 k-mesh, bands at 1 k-point): 12 s on 16 vCPUs (AMD EPYC).", "Our DFT code, r²SCAN single point, 2 runs (2 atoms): 3 s (6×6×6 k-mesh) and 4 s (9×9×9 k-mesh) on 4 vCPUs (Intel Xeon).", "Our DFT code, r²SCAN single point with band energies, 3 runs (2 atoms): from 3 s (6×6×6 k-mesh, bands at 2 k-points) to 4 s (7×7×7 k-mesh, bands at 4 k-points) on 4 vCPUs, summing to 11 s.", "Our DFT code, HSE06 single point with band energies (2 atoms, 7×7×7 k-mesh, bands at 1 k-point): 12 s on 16 vCPUs (AMD EPYC).", "Our DFT code, r²SCAN DFPT Γ-point phonons, permittivity and Born charges with their ground state (2 atoms, 7×7×7 k-mesh, 10×10×10 k-mesh for the density and further k-points of its own for the field's response): 19 s on 4 vCPUs (AMD EPYC).", "pydefect, finite-size charge corrections, 18 runs: 1 to 4 s each on 4 vCPUs, summing to 40 s.", "Its runs, timed or not, include those on the perfect crystal, and the semilocal search for the defect's structures."]}}